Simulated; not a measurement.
{"formula": "Li6CaAmO6", "space_group": "P-31c", "property": "band gap", "method": {"name": "HSE06, without phonons or spin–orbit coupling", "program": "our DFT code", "known_error": "We have no test on such magnets, and in our tests on four magnetic dioxides of actinides HSE06 missed the measured gap by 0.3 eV on average."}, "notes": ["The least direct gap is taken within one spin.", "With americium this gap may depend on the code: in our one test, of its diiodide, VASP's was 0.4 eV narrower than our DFT code's.", "HSE06's band edges were sought on its k-mesh, at points where the ground state's bands lie at or near their edges, and where its own levels pointed to a narrower gap. So a place that symmetry doesn't fix is usually taken from those bands, and is only rough.", "HSE06 with spin–orbit coupling isn't set up here for magnets.", "Spin–orbit coupling, which is left out, splits a partly filled f shell, and may change this gap markedly.", "Coordinates of k are in the reciprocal axes of the conventional cell.", "The remaining notes are on the crystal's structure and ground state.", "Nearly all the compounds of Am from which the hull is built are copies of like elements' compounds, so a missing competing phase is likelier than usual.", "A partly filled 5f shell has several states in r²SCAN, and a calculation can end in one that is up to 0.1 eV per atom above the lowest, with another gap and another ranking of the magnetic orders. In our tests against measurement, r²SCAN bound trivalent americium too weakly, by about 0.8 eV for each Am atom, and tetravalent by 0.4. So it can make americium divalent where it really isn't.", "r²SCAN puts the filled 5f levels of americium too high and the empty ones too low, so the real gap may be much wider than r²SCAN's, as it was by 1.5 to 2 eV in our tests of three dioxides.", "r²SCAN can choose the wrong magnetic order, or give one to a crystal that really has none."], "caution": "The crystal's structure or ground state is in some doubt; see the notes after the results.", "values": {"band_gap_eV": 2.42, "gap_type": "indirect", "valence_top_at": "Γ", "conduction_bottom_at": "near k = (0.33, 0.33, 0.1)", "least_direct_gap_eV": 2.59, "least_direct_gap_at": "near k = (0.25, 0, 0)", "band_gap_with_spin_orbit_eV": null}, "structure": {"cell": {"a": 5.73, "c": 10.74}, "sites": [["Li", "12i", 0.0587, 0.3689, 0.564], ["Ca", "2a", 0, 0, 0.25], ["Am", "2c", "1/3", "2/3", 0.25], ["O", "12i", 0.0457, 0.3499, 0.3827]], "relaxed_in": "r²SCAN", "starting_structure": "a guess, made by putting other elements into another crystal's structure, with its cell estimated from like compounds, by learned potentials and a fit to DFT's volumes"}, "ground_state": {"method": "r²SCAN", "program": "our DFT code", "energy_above_hull_meV_per_atom": 39, "band_gap_eV": 0.74, "band_gap_with_spin_orbit_eV": 0.5, "magnetic_order": "ferromagnetic", "kind_of_order_is_decided_in_this_method": false}, "notes_on_the_results": {"notes": ["Both edges belong to the majority spin.", "The remaining notes are on the crystal's structure and ground state.", "The ground state's moments on americium are the spins alone, without the orbital moments that spin–orbit coupling brings. The real moments on americium, and their order, may be quite different, or they may vanish.", "The magnetic order is undecided, since the lowest states are too close to rank with confidence.", "The gap depends on the order: in r²SCAN and on the same k-points, another state, with opposed spins and no net moment, has a gap that is 0.17 eV wider."]}, "run_times": {"this_property": ["Our DFT code, HSE06 single point with band energies, 2 runs (28 atoms, 32 k-points, bands at 3 k-points, spin-polarised): 2.3 to 4.2 min each on 16 vCPUs.", "Our DFT code, PBEsol+U single point, 2 runs (28 atoms, 12 k-points, spin-polarised): 17 to 20 s each on 4 vCPUs (Intel Xeon).", "Our DFT code, PBEsol+U search for the lowest filling of the orbitals (28 atoms, 12 k-points, spin-polarised, light settings): 5.0 min on 4 vCPUs (Intel Xeon).", "Together these used 2.1 vCPU-hours."]}}